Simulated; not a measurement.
{"formula": "Ru4Pt3", "space_group": "I4/mmm", "property": "relaxed structure and formation energy", "method": {"name": "r²SCAN", "program": "dft", "known_error": "On alloys and other crystals with few anions or none in our tests, it missed measured formation enthalpies by 0.05 eV per atom and volumes by 1.5% on average. Its competing phases and elements may have used any of our builds. Put on one zero, their energies agreed within 0.13 meV per atom in nine of ten, but about one magnetic run in fifty ended in another state."}, "notes": ["A learned potential took the relaxation's first steps, and DFT finished it. No distortion of lower symmetry was looked for, except any that an order of spins or orbitals brings, so the crystal may be unstable against one.", "The values with spin–orbit coupling rest on a further run, with no atom moved. All the others leave it out.", "The hull is built from a list of measured and predicted phases of these elements, in the same method. Most of those were relaxed by a learned potential and then loosely by DFT, which in a few left the potential's cell as it was.", "In our tests the cohesive energies of 22 transition metals missed by 0.4 eV per atom on average, and a compound carries its elements' errors in proportion.", "The states at the Fermi level are averaged over about 0.1 eV.", "A label such as Ru1 counts that element's sites, in the structure's order.", "The formation energy is relative to hcp Ru and fcc Pt.", "Our list of phases has no other structure of this formula, so none was compared."], "values": {"formation_energy_eV_per_atom": -0.031, "energy_above_hull_meV_per_atom": 1, "cohesive_energy_eV_per_atom": 6.06, "band_gap_eV": 0.0, "states_at_fermi_level_per_eV_per_atom": 0.75, "unenhanced_sommerfeld_coefficient_mJ_per_K2_per_mol_of_atoms": 1.77, "density_g_per_cm3": 16.45, "volume_Å3_per_atom": 14.27, "magnetic_order": "none", "formation_energy_with_spin_orbit_eV_per_atom": -0.026, "band_gap_with_spin_orbit_eV": 0.0, "states_at_fermi_level_with_spin_orbit_per_eV_per_atom": 0.77, "dimensions_of_bonding": 3, "is_polar": false, "nearest_neighbours_Å": {"Ru–Ru": 2.59, "Pt–Pt": 2.71}, "neighbours": {"Ru1": "8 Ru (4 at 2.59 and 4 at 2.71 Å) and 4 Pt at 2.76 Å [cuboctahedron]", "Ru2": "8 Ru (4 at 2.59 and 4 at 2.71 Å) and 4 Pt at 2.79 Å [cuboctahedron]", "Pt1": "4 Pt at 2.71 Å and 8 Ru at 2.79 Å [cuboctahedron]", "Pt2": "8 Pt (4 at 2.71 and 4 at 2.85 Å) and 4 Ru at 2.76 Å [cuboctahedron]"}, "lowest_mixture_of_other_formulas": [{"formula": "RuPt", "space_group": "P4/nmm", "share_of_atoms": 0.857, "formation_energy_eV_per_atom": -0.037, "structure_is_from": "Alexandria"}, {"formula": "Ru", "share_of_atoms": 0.143}], "energy_above_that_mixture_meV_per_atom": 1}, "structure": {"cell": {"a": 2.708, "c": 27.234}, "sites": [["Ru", "4e", 0, 0, 0.1382], ["Ru", "4e", 0, 0, 0.4257], ["Pt", "2a", 0, 0, 0], ["Pt", "4e", 0, 0, 0.2888]], "relaxed_in": "r²SCAN", "before_relaxation": {"source": "a calculated one from the Alexandria database", "space_group": "I4/mmm", "cell": {"a": 2.734, "c": 27.463}, "sites": [["Ru", "4e", 0, 0, 0.138], ["Ru", "4e", 0, 0, 0.4257], ["Pt", "2a", 0, 0, 0], ["Pt", "4e", 0, 0, 0.2885]]}}, "notes_on_the_results": {"notes": ["The relaxed crystal is itself among the listed phases, one from Alexandria.", "No lower state came from starting with parallel or opposed spins."]}, "run_times": {"relaxation_and_ground_state": ["The learned potential PET-MAD, first guess at the structure, which DFT may not use (7 atoms): 13 s on 4 vCPUs (Intel Xeon).", "r²SCAN single point, 11 runs (7 atoms): from 7 s (400 k-points, light settings) to 16 s (324 k-points, spin-polarised, light settings) on 4 vCPUs (AMD EPYC), summing to 2.1 min.", "r²SCAN single point, 2 runs (14 atoms, spin-polarised, light settings): 14 s (200 k-points) and 23 s (196 k-points) on 16 vCPUs (AMD EPYC).", "r²SCAN relaxation (7 atoms, 400 k-points, 5 steps): 12 s on 4 vCPUs (AMD EPYC).", "r²SCAN single point with band energies (7 atoms, 400 k-points, bands at 229 k-points): 20 s on 4 vCPUs (AMD EPYC).", "r²SCAN single point with density of states (7 atoms, 288 k-points, 2,304-point k-mesh for the density of states): 14 s on 4 vCPUs (AMD EPYC).", "r²SCAN+SOC single point with density of states (7 atoms, 288 k-points, 2,304-point k-mesh for the density of states): 17 s on 16 vCPUs (AMD EPYC).", "Together these used 27 vCPU-minutes."]}}